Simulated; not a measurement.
{"formula": "Fe2BP3O12", "space_group": "P6_3/m", "property": "refractive index and optical absorption", "method": {"name": "r²SCAN+U by independent particles, moved to HSE06's gap, without excitons, local fields, phonons or spin–orbit coupling", "program": "dft", "known_error": "We have no test on magnets, and in our tests on 54 other crystals with direct gaps over 1.2 eV, it missed the refractive index measured below the gap by 3% on average."}, "notes": ["In a magnet one shift for all transitions is crude, and those within an ion's own shell, which colour many such crystals, are missing.", "The onsets share the error of HSE06's gap. In our tests on 44 magnetic insulators of 3d metals, HSE06 missed the measured gap, mostly an edge of absorption, by 0.7 eV on average, and was usually too wide.", "Coordinates of k are in the reciprocal axes of the conventional cell.", "The remaining notes are on the crystal's structure and ground state.", "In our tests on oxides, the gap in r²SCAN with a U missed measured ones by 0.5 eV on average, and was about as often too wide as too narrow.", "r²SCAN+U can choose the wrong magnetic order, or give one to a crystal that really has none."], "structure": {"cell": {"a": 8.038, "c": 7.439}, "sites": [["Fe", "4f", "1/3", "2/3", 0.0484], ["B", "2a", 0, 0, 0.25], ["P", "6h", 0.3601, 0.0451, 0.25], ["O", "6h", 0.0576, 0.1902, 0.25], ["O", "6h", 0.1251, 0.5219, 0.25], ["O", "12i", 0.1629, 0.7298, 0.5798]], "relaxed_in": "r²SCAN+U (U = 2.5 eV on Fe)", "starting_structure": "a measured one from the Crystallography Open Database"}, "values": {"refractive_index_at_long_wavelengths": 1.74, "electronic_permittivity": 3.03, "refractive_index_at_589_nm": 1.78, "refractive_index_at_589_nm_by_polarisation": {"across c": 1.77, "along c": 1.79}, "birefringence_at_long_wavelengths": 0.012, "birefringence_at_589_nm": 0.015, "abbe_number": 25, "onset_of_direct_absorption_at_1_per_μm_eV": 4.15, "onset_above_band_gap_eV": 0.04, "onset_of_direct_absorption_at_10_per_μm_eV": 4.21, "direct_absorption_at_589_nm_per_μm": 0, "efficiency_of_an_ideal_solar_cell_0.5_μm_thick_by_direct_absorption_percent": 0.0}, "ground_state": {"method": "r²SCAN+U", "program": "dft", "energy_above_hull_meV_per_atom": 0, "magnetic_order": "antiferromagnetic"}, "notes_on_the_results": {"notes": ["Every transition is moved up by 1.13 eV, which makes the least direct gap 4.15 eV, as in HSE06. The band gap in HSE06 is 4.11 eV, and without phonons nothing is absorbed between the two.", "The transition across r²SCAN+U's least direct gap, at a point near k = (0.33, 0, 0.44), is weak: its Kane energy 2|p|²/m is 0.10 eV, as a mean over polarisations (0.11 across c and 0.08 along c). Several states lie at each end, and the Kane energy is summed over those at one end. No transition at that point up to 3.0 eV higher has a mean Kane energy of 1 eV. But absorption is strong just above that gap, so the transition across the least direct gap doesn't describe the edge.", "Up to 11 eV, the mean ε₂, smoothed, has 7 peaks, of which the lowest in energy and the most prominent are 1.4 at 4.3 eV, 2.7 at 5.1 eV, 2.2 at 5.9 eV and 1.4 at 6.6 eV."]}, "run_times": {"this_property": ["HSE06 single point with band energies (36 atoms, 3×3×3 k-mesh, bands at 2 k-points, spin-polarised): 5.1 min on 16 vCPUs (AMD EPYC).", "r²SCAN+U single point with independent-particle optics, 2 runs (36 atoms, 5×5×5 k-mesh, spin-polarised): 31 s (1 k-point for the optics, 73 empty bands) and 32 min (116 empty bands) on 16 vCPUs (AMD EPYC).", "Together these used 9.9 vCPU-hours."]}}